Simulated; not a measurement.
{"formula": "CoNiB", "space_group": "Fmmm", "property": "orbital make-up of the electronic states", "method": {"name": "r²SCAN, with Löwdin's projections of the states", "program": "our DFT code", "known_error": "In our tests on 61 crystals, our DFT code and VASP agreed within 0.05 eV on a centre and 1 point on a share nine times in ten, but another choice of orbitals often changes a share by 10 to 60% of itself, and typically moves a centre by 0.1 eV, or by 0.3 for an early metal's d and 0.7 for a metal's p."}, "notes": ["Our DFT code projects the states on free atoms' orbitals, made orthogonal by Löwdin's method, and our own script averages over energy, so counts and shares are approximate.", "A shell's centre is the mean energy of the middle 80% of its filled states, over all its element's atoms, and its marks are the means around their 10% and 90% points. Its count includes its share of the bonds, so a formally empty shell has one too.", "Energies are from the Fermi level, and states are counted down to −12 eV, or −17 for B 2p. A shell may have gaps between its marks, so its centre is a mean and needn't be a level. Weight in a distant band can pull a mark far out, and the centre too.", "Densities of states are of both spins, and are converged to about 5%, except beside narrow peaks and in dips. Those at the Fermi level are averaged over about 0.1 eV, so beside a steep edge they take in its tail.", "The rest of the states lies in shells that aren't named, such as most elements' outer s, or in no orbital, as between the atoms. Most metals' empty p shells aren't projected on, so their neighbours' counts and shares take in part of that weight.", "The remaining notes are on the crystal's structure and ground state.", "r²SCAN puts the magnetic metals Cr, Fe and Co too low in energy beside many of their compounds, so one that has been made can seem unstable, most of all where that element is among its competing phases.", "r²SCAN can give a metal moments that are too large, or that the real one lacks, and can choose the wrong order."], "values": {"filled_shells": {"Co 3d": {"electrons_per_atom": 7.7, "centre_eV": -2.67, "lower_mark_eV": -5.1, "upper_mark_eV": -0.6}, "Ni 3d": {"electrons_per_atom": 8.8, "centre_eV": -2.4, "lower_mark_eV": -4.7, "upper_mark_eV": -0.6}, "B 2p": {"electrons_per_atom": 2.8, "centre_eV": -5.35, "lower_mark_eV": -9.1, "upper_mark_eV": -2.1}}, "states_at_the_fermi_level_per_eV_per_atom": 0.54, "mean_states_per_eV_per_atom_in_ranges_from_the_fermi_level": {"−1.5 to 0 eV": 1.19, "−0.3 to 0 eV": 0.79, "0 to 0.3 eV": 0.47, "0 to 1.5 eV": 0.47}, "shares_at_the_fermi_level_percent": {"Co 3d": 46, "Ni 3d": 38, "B 2p": 10, "the rest": 6}, "states_at_the_fermi_level_per_eV_per_atom_of_its_element": {"Co 3d": 0.74, "Ni 3d": 0.62, "B 2p": 0.16}}, "structure": {"cell": {"a": 4.196, "b": 7.092, "c": 6.925}, "sites": [["Co", "8i", 0, 0, 0.169], ["Ni", "8h", 0, 0.3329, 0], ["B", "8f", 0.25, 0.25, 0.25]], "relaxed_in": "r²SCAN", "starting_structure": "a calculated one, made by putting other elements into a structure from the Materials Project or the Crystallography Open Database and relaxing it with the learned potential PET-OMat"}, "ground_state": {"method": "r²SCAN", "program": "our DFT code", "energy_above_hull_meV_per_atom": 20, "magnetic_order": "antiferromagnetic"}, "notes_on_the_results": {"notes": ["Within 1.5 eV of the Fermi level the density of states, per eV and atom and averaged over about 0.1 eV, is highest (1.84) at −1.45 eV. It stays above half of that from −2.28 to −0.88 eV, which reaches beyond those 1.5 eV. Within 1.5 eV of the Fermi level it is lowest (0.32) at +1.40 eV."]}, "run_times": {"this_property": ["Our DFT code, r²SCAN single point with density of states (12 atoms, 500 k-points, 3,240-point k-mesh for the density of states, spin-polarised): 50 s on 16 vCPUs (AMD EPYC)."]}}